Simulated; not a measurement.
{"formula": "Y2Pd3ZnSi4", "space_group": "P-4m2", "property": "Bader charges", "method": {"name": "r²SCAN, with Bader's analysis of the density", "program": "our DFT code", "known_error": "In our tests on over 100 crystals, our DFT code's and VASP's mean charges of an element differed by 0.01 e in the median, and by about 0.3 e at most, in perchlorates, where our DFT code's match a calculation with all the electrons."}, "notes": ["Sites are numbered by element in the order of the structure's list, and are given only where an element's atoms differ by 0.05 e or more.", "A Bader charge is not an oxidation state: in a salt it's usually smaller, and in an alloy it also counts how the atoms share the space.", "Our own script averages the atoms' charges, and gives any maximum of the density on a bond between two like atoms of a non-metal or metalloid to those atoms.", "Electrons between the atoms, as in an electride, count as an atom's unless the density has a maximum there."], "values": {"mean_charges_e": {"Y": 1.76, "Pd": -1.31, "Zn": 0.07, "Si": 0.08}, "charges_of_unlike_sites_e": {"Pd1": -0.95, "Pd2": -1.49, "Si1": 0.46, "Si2": 0.45, "Si3": -0.28}, "mean_basin_volumes_Å3": {"Y": 15.3, "Pd": 20.9, "Zn": 14.2, "Si": 15.8}}, "structure": {"cell": {"a": 4.089, "c": 10.203}, "sites": [["Y", "2g", 0, 0.5, 0.2508], ["Pd", "1a", 0, 0, 0], ["Pd", "2g", 0, 0.5, 0.626], ["Zn", "1b", 0.5, 0.5, 0], ["Si", "1c", 0.5, 0.5, 0.5], ["Si", "1d", 0, 0, 0.5], ["Si", "2g", 0, 0.5, 0.8607]], "relaxed_in": "r²SCAN", "starting_structure": "a calculated one from the Alexandria database"}, "ground_state": {"method": "r²SCAN", "program": "our DFT code", "energy_above_hull_meV_per_atom": 50, "magnetic_order": "none"}, "run_times": {"this_property": ["Our DFT code, r²SCAN single point with Bader charges (10 atoms, 576 k-points): 34 s on 4 vCPUs (AMD EPYC)."]}}